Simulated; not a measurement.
{"formula": "Hg2P3Cl", "space_group": "C2/c", "property": "infrared spectrum", "method": {"name": "r²SCAN, from the harmonic vibrations at Γ and the Born charges", "program": "dft", "known_error": "In our tests of r²SCAN on 200 measured infrared and Raman lines of 41 crystals, half of the frequencies were within 1.6% and nine in ten within 7%, soft ones worst, but no intensity was compared with a measurement."}, "notes": ["By symmetry, the optical modes are 8Ag + 10Bg, seen in Raman spectra alone; and 7Au + 8Bu, seen in infrared spectra alone.", "Only a few kinds of bond are examined in naming a mode's motion, so it may also stretch others.", "The lines are at their harmonic, transverse frequencies. Stability away from Γ wasn't calculated. Intensities are areas, averaged over directions and for a mole of the formula as it's written. A relative one has the largest as 100, and is null where symmetry forbids the line. Brackets give the direction of the field that is absorbed. Only the main shares of the kinetic energy are given.", "The values leave out spin–orbit coupling.", "The remaining notes are on the crystal's structure and ground state.", "The gap in r²SCAN is typically 20 to 30% too narrow, by our tests."], "values": {"infrared_active_lines": 15, "strongest_line_cm-1": 113, "its_intensity_km_per_mol": 201, "total_intensity_km_per_mol": 725, "highest_polar_longitudinal_frequency_cm-1": 441, "lines": [{"frequency_cm-1": 34, "symmetry": "Bg", "relative_intensity": null, "raman_active": true, "kinetic_energy": "Hg 98%"}, {"frequency_cm-1": 40, "symmetry": "Ag", "relative_intensity": null, "raman_active": true, "kinetic_energy": "Hg 99%"}, {"frequency_cm-1": 48, "symmetry": "Au (∥ b)", "relative_intensity": 0, "raman_active": false, "kinetic_energy": "Hg 100%"}, {"frequency_cm-1": 49, "symmetry": "Bu (⊥ b)", "relative_intensity": 3, "raman_active": false, "kinetic_energy": "Hg 92%"}, {"frequency_cm-1": 49, "symmetry": "Bg", "relative_intensity": null, "raman_active": true, "kinetic_energy": "Hg 93%"}, {"frequency_cm-1": 54, "symmetry": "Ag", "relative_intensity": null, "raman_active": true, "kinetic_energy": "Hg 97%"}, {"frequency_cm-1": 62, "symmetry": "Au (∥ b)", "relative_intensity": 4, "raman_active": false, "kinetic_energy": "Hg 90%"}, {"frequency_cm-1": 72, "symmetry": "Bg", "relative_intensity": null, "raman_active": true, "kinetic_energy": "Hg 87%"}, {"frequency_cm-1": 72, "symmetry": "Bu (⊥ b)", "relative_intensity": 74, "raman_active": false, "kinetic_energy": "Cl 75%, Hg 16%"}, {"frequency_cm-1": 87, "symmetry": "Ag", "relative_intensity": null, "raman_active": true, "kinetic_energy": "Hg 91%"}, {"frequency_cm-1": 90, "symmetry": "Bg", "relative_intensity": null, "raman_active": true, "kinetic_energy": "Cl 96%"}, {"frequency_cm-1": 102, "symmetry": "Bu (⊥ b)", "relative_intensity": 79, "raman_active": false, "kinetic_energy": "Cl 60%, P 25%"}, {"frequency_cm-1": 113, "symmetry": "Au (∥ b)", "relative_intensity": 100, "raman_active": false, "kinetic_energy": "Cl 78%"}, {"frequency_cm-1": 115, "symmetry": "Bg", "relative_intensity": null, "raman_active": true, "kinetic_energy": "Cl 97%"}, {"frequency_cm-1": 123, "symmetry": "Bu (⊥ b)", "relative_intensity": 30, "raman_active": false, "kinetic_energy": "P 59%, Cl 34%"}, {"frequency_cm-1": 124, "symmetry": "Ag", "relative_intensity": null, "raman_active": true, "kinetic_energy": "Cl 98%"}, {"frequency_cm-1": 150, "symmetry": "Bu (⊥ b)", "relative_intensity": 4, "raman_active": false, "kinetic_energy": "P 81%, Cl 15%"}, {"frequency_cm-1": 169, "symmetry": "Au (∥ b)", "relative_intensity": 0, "raman_active": false, "kinetic_energy": "P 85%"}, {"frequency_cm-1": 203, "symmetry": "Bg", "relative_intensity": null, "raman_active": true, "kinetic_energy": "P 96%"}, {"frequency_cm-1": 259, "symmetry": "Au (∥ b)", "relative_intensity": 2, "raman_active": false, "kinetic_energy": "P 87%"}, {"frequency_cm-1": 290, "symmetry": "Bu (⊥ b)", "relative_intensity": 13, "raman_active": false, "kinetic_energy": "P 87%"}, {"frequency_cm-1": 303, "symmetry": "Au (∥ b)", "relative_intensity": 11, "raman_active": false, "kinetic_energy": "P 94%"}, {"frequency_cm-1": 314, "symmetry": "Ag", "relative_intensity": null, "raman_active": true, "kinetic_energy": "P 92%"}, {"frequency_cm-1": 325, "symmetry": "Bg", "relative_intensity": null, "raman_active": true, "kinetic_energy": "P 91%"}, {"frequency_cm-1": 331, "symmetry": "Ag", "relative_intensity": null, "raman_active": true, "kinetic_energy": "P 97%"}, {"frequency_cm-1": 335, "symmetry": "Bu (⊥ b)", "relative_intensity": 14, "raman_active": false, "kinetic_energy": "P 96%"}, {"frequency_cm-1": 348, "symmetry": "Bg", "relative_intensity": null, "raman_active": true, "kinetic_energy": "P 98%"}, {"frequency_cm-1": 421, "symmetry": "Ag", "relative_intensity": null, "raman_active": true, "kinetic_energy": "P 100%", "motion": "stretches P–P"}, {"frequency_cm-1": 427, "symmetry": "Au (∥ b)", "relative_intensity": 0, "raman_active": false, "kinetic_energy": "P 100%", "motion": "stretches P–P"}, {"frequency_cm-1": 439, "symmetry": "Bu (⊥ b)", "relative_intensity": 26, "raman_active": false, "kinetic_energy": "P 100%", "motion": "stretches P–P"}, {"frequency_cm-1": 450, "symmetry": "Bg", "relative_intensity": null, "raman_active": true, "kinetic_energy": "P 100%", "motion": "stretches P–P"}, {"frequency_cm-1": 454, "symmetry": "Bg", "relative_intensity": null, "raman_active": true, "kinetic_energy": "P 100%", "motion": "stretches P–P"}, {"frequency_cm-1": 462, "symmetry": "Ag", "relative_intensity": null, "raman_active": true, "kinetic_energy": "P 100%", "motion": "stretches P–P"}]}, "structure": {"cell": {"a": 7.902, "b": 8.888, "c": 7.697, "beta": 97.99}, "sites": [["Hg", "8f", 0.2238, 0.1352, 0.1673], ["P", "4e", 0, 0.306, 0.25], ["P", "8f", 0.117, 0.4426, 0.4736], ["Cl", "4e", 0, 0.8722, 0.25]], "relaxed_in": "r²SCAN", "starting_structure": "a calculated one from the Materials Project"}, "ground_state": {"method": "r²SCAN", "program": "dft", "energy_above_hull_meV_per_atom": 0, "magnetic_order": "none"}, "notes_on_the_results": {"notes": ["The Born charges, as means over directions and each element's atoms, are 2.00 for Hg, −0.59 for P and −2.23 for Cl. A line's dipole needn't follow from the mean Born charges, since their principal values run from 1.67 to 2.41 for Hg, from −1.19 to 0.43 for P and from −2.56 to −1.67 for Cl."]}, "run_times": {"this_property": ["r²SCAN DFPT Γ-point phonons, permittivity and Born charges with their ground state (12 atoms, 60 k-points, further k-points of its own for the field's response): 69 s on 16 vCPUs (Intel Xeon)."]}}